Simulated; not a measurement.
{"film": "amorphous In–Ga–Zn oxide (In:Ga:Zn = 2:3:1)", "defect": "an oxygen vacancy", "method": "Plane-wave PAW DFT in VASP 6.6.1, with the potentials In_d, Ga_d_GW, Zn, O and H, at 450 eV, in a periodic amorphous cell of about 72 metal atoms, made self-consistent at the one k-point (¼, ¼, ¼). Each run begins with a rough one in PBEsol, which in a charged cell gives a BRMIX warning, as it starts from neutral atoms. Every run is a single point at a structure that r²SCAN relaxed in our DFT code, in a cell that a learned potential had quenched. A defect's structure is a minimum from a search about one site. It needn't be the lowest there, nor its charge the stable one. The cell has one defect for about 100 O, and a uniform background cancels any charge. Its O are matched to the perfect film's by the least movement, which also names any vacant site, and a distance from the defect is from the nearest of that site and its H. r²SCAN and LAK are meta-GGAs, and HSE06 is a screened hybrid. A quadrupole coupling, as NMR sees it, is C_Q = eQV_zz/h, where V_zz is the largest principal value in size of the electric field gradient at the nucleus, with the atoms at rest and no spin. η is that tensor's asymmetry, from 0 to 1, and near 1 the sign of C_Q means little. Q is 2.85783 for ²H, −25.58 for ¹⁷O, 772 for ¹¹⁵In, 107 for ⁷¹Ga and 122 for ⁶⁷Zn, in mb (Pyykkö, Mol. Phys. 116, 1328, 2018), the last good to 8%. The cores are frozen, so their polarisation is left out. The atoms described are any H, any hydroxyl's O, the nearest metal to any H on metal and, where electrons are trapped, the nearby metal or pair of metals whose spheres gain most s electrons in r²SCAN. Beside an H, those must also match the metals that hold the electrons in our DFT code. If that leaves no O or no metal, the most changed one is added, which is that within 4 Å whose 1s level the defect moves most, up or down. In, Ga and Zn count as bonded to O within 2.65, 2.35 and 2.5 Å, and to H within 2.45, 2.2 and 2.25, and H to O within 1.3.", "film's_making": "The film is modelled by 8 cubic, periodic and stoichiometric cells of 174 atoms, with no surface and no hydrogen of their own. A learned potential cooled each from a melt, at 10 K/ps from 1,900 to 700 K, at no pressure. r²SCAN relaxed the cells to zero pressure, though a cube keeps a shear stress of about 1 GPa, and aged them: it put a vacancy (neutral, and +2) or a proton at each O, or a hydride beside each metal atom, relaxed, undid that and relaxed again, and kept any form that was over 0.04 eV lower with no O–O or metal–metal bond. A wider search can still find lower ones. A sputtered or ALD film isn't made so, and its structure may differ.", "known_errors": "Against PySCF's r²SCAN with all electrons in 11 small molecules, the gradients at In, Ga and Zn were on average 10 to 12% too small with the usual potentials, and 2 to 4% with semicore ones, which free the next s and p shells. With either they were about 4% too small at O, and 3% too large at H. In four cells of amorphous InGaZnO₄, semicore potentials raised In's by 10%, Ga's by 9% and Zn's by 4%. No value here is corrected for that. In five defects' cells with the usual potentials, a cutoff of 600 eV or four k-points moved an element's in r²SCAN by under 1% on average. No larger cell was tried, and no second code has repeated a film.", "lab_check": "Against seven measured couplings of Zn, Ga and O in crystalline oxides and hydroxides, r²SCAN's median miss was 20%, which misses our bar of 15%, LAK's 20% and HSE06's 18%. r²SCAN's were 20 to 26% too small at three Ga, 43% at the one Zn, and up to 17% too large at three O. With semicore potentials, which we tried afterwards, its median miss was 18%. We found none at In or H, or in a film.", "series": "Quadrupole couplings: oxygen vacancies in amorphous In–Ga–Zn oxide (In:Ga:Zn = 2:3:1)", "cell": {"name": "cell 3, site 101", "atoms_with_no_defect": "In24 Ga36 Zn12 O102", "side_Å": 12.95, "film's_density_g/cm³": 5.81}, "charge": "+2", "metals_about_the_vacant_site_in_the_perfect_film": "Ga2Zn", "atoms_within_4_Å_of_the_defect_or_described_below,_by_their_numbers_in_this_cell,_xyz_in_Å": "the vacant site: 0.00 0.00 0.00; O 107: -1.55 0.19 0.72; Ga 32: -0.09 0.08 1.98; Zn 66: -1.46 -1.15 -1.05; O 80: 0.76 -1.51 1.63; Zn 68: -1.54 2.19 -0.31; O 78: -0.72 -0.25 -2.60; O 142: 0.21 2.76 -0.78; O 119: -0.29 -2.77 -0.81; O 90: 0.97 1.41 2.53; Ga 25: -0.17 -3.01 1.01; O 81: 2.26 1.18 -1.95; Ga 52: 2.75 -0.53 -1.61; O 163: 3.14 -1.30 0.00; O 140: -2.71 1.47 -1.68; Ga 56: -2.73 -0.04 2.22; Ga 28: 2.63 -1.60 1.74; O 104: -1.26 -0.22 3.41; O 159: 1.83 -1.69 -2.71; O 73: -2.02 -2.89 1.08; Ga 40: -1.88 1.04 -3.30; Ga 45: 0.44 -1.05 -3.78", "about_this_form": ["A wider search in r²SCAN has since found a lower form at this site and charge.", "The film doesn't go back once this defect is undone, so its changes include a lasting rearrangement."], "nuclei": [{"nucleus": "¹⁷O of atom 107", "is": "the most changed O within 4 Å", "neighbours_(and_how_many_O_each_metal_has)": "Ga at 1.92 Å (4 O), Ga at 1.93 Å (4 O), Zn at 2.22 Å (4 O), Zn at 2.25 Å (4 O)", "from_the_defect_Å": 1.72, "in_the_perfect_film": "Ga at 1.84 Å (4 O), Ga at 2.05 Å (5 O), Zn at 2.14 Å (5 O), Zn at 2.34 Å (4 O)", "moved_from_there_Å": 1.42, "in_the_perfect_film_in_r²SCAN": {"C_Q_MHz": -3.29, "η": 0.71}, "C_Q_MHz": {"r²SCAN": 3.13, "LAK": 3.09, "HSE06": 3.22}, "η": {"r²SCAN": 0.36, "LAK": 0.37, "HSE06": 0.35}}, {"nucleus": "⁷¹Ga of atom 56", "is": "the most changed metal within 4 Å", "neighbours": "O at 1.82, 1.82, 1.90 and 1.92 Å; nearest metal Ga at 2.65 Å", "from_the_defect_Å": 3.52, "in_the_perfect_film": "O at 1.84, 1.85, 1.87 and 1.87 Å; nearest metal In at 3.07 Å", "moved_from_there_Å": 0.48, "in_the_perfect_film_in_r²SCAN": {"C_Q_MHz": -13.3, "η": 0.7}, "C_Q_MHz": {"r²SCAN": 19.2, "LAK": 19.2, "HSE06": 19.7}, "η": {"r²SCAN": 0.15, "LAK": 0.15, "HSE06": 0.13}}], "other_atoms_within_4_Å": {"columns": "the atom (and its neighbours), its distance from the defect in Å, C_Q in MHz in the perfect film in r²SCAN, the same here in r²SCAN, LAK and HSE06, and η here in r²SCAN", "rows": ["Ga 32 (4 O) 1.98 16.5 -17.7 -17.7 -18.4 0.99", "Zn 66 (4 O, was 5 O) 2.14 -9.3 -12.0 -12.2 -12.3 0.38", "O 80 (Ga3) 2.35 5.18 6.20 5.73 6.43 0.24", "Zn 68 (4 O) 2.70 29.2 29.1 29.7 30.0 0.16", "O 78 (Ga2Zn) 2.71 4.70 4.85 4.53 5.05 0.54", "O 142 (In2Zn) 2.88 6.87 6.47 5.97 6.72 0.65", "O 119 (InGaZn2) 2.90 -2.89 3.50 3.27 3.63 0.50", "O 90 (InGa2) 3.06 4.88 -4.17 -3.93 -4.32 0.89", "Ga 25 (4 O) 3.17 -11.2 16.8 16.8 17.2 0.70", "O 81 (InGa2) 3.21 5.47 5.79 5.41 6.00 0.56", "Ga 52 (4 O) 3.23 13.4 20.4 20.6 21.4 0.72", "O 163 (InGa2) 3.40 5.97 -5.53 -5.21 5.74 0.99", "O 140 (Ga2Zn) 3.51 4.40 5.05 4.65 5.25 0.63", "Ga 28 (4 O) 3.54 25.3 19.4 19.3 19.9 0.74", "O 104 (InGa2Zn, was InGa2) 3.64 4.40 3.45 3.18 3.63 0.58", "O 159 (In2Ga2, was InGa2) 3.68 -3.13 -3.06 -2.89 -3.17 0.53", "O 73 (Ga2Zn) 3.69 -3.56 3.80 3.55 3.92 0.88", "Ga 40 (4 O) 3.94 10.1 15.6 15.7 16.3 0.57", "Ga 45 (4 O) 3.95 -16.1 -17.0 -17.0 -17.9 0.53"]}, "run_times": ["r²SCAN ground state, with core levels and field gradients, in VASP, 2 runs (173 to 174 atoms): 446 to 784 s each on 16 vCPUs (AMD EPYC).", "LAK ground state, with core levels and field gradients, in VASP (173 atoms): 626 s on 16 vCPUs (Intel Xeon).", "HSE06 ground state, with core levels and field gradients, in VASP (173 atoms): 3,015 s on 16 vCPUs (Intel Xeon)."]}